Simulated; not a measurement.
{"film": "amorphous In–Zn oxide (In:Zn = 1:3)", "defect": "one added H", "series": "Added H atoms in amorphous In–Zn oxide (In:Zn = 1:3), from site to site", "method": "Plane-wave PAW DFT in our DFT code, at the one k-point (¼, ¼, ¼) and at the film's own fixed lattice. r²SCAN found the structures, with the middle of a smooth cutoff at 330 eV in the searches and then at 540 eV. HSE06, DD-PBE0 and HISS are single points at those structures, at 510 eV. DD-PBE0 has 1/ε∞ = 0.252 of exact exchange, by the film's calculated ε∞, and HISS is a double range-separated hybrid. An even number of electrons was relaxed without spin, and then tested for a lower magnetic state in r²SCAN, but in the hybrids only at saddles with a narrow gap. \"HSE06, relaxed\" is no single point, but has each structure converged again in HSE06. At each charge DFT relaxed starting structures about the site, and for a full shell that stayed there a learned potential proposed more. The lowest form at the site was taken, which needn't be the lowest in the cell. Where hops were searched, it then settled, step by step, into any lower minimum that it reaches with its electrons kept, either over less than 0.2 eV or, if that minimum is no hop away, by a way no higher than its lowest hop. Values are for the settled form unless they say otherwise. H was searched throughout one sphere, of radius 3.5 Å about an O, so its forms lie at different places. At +1 it's a hydroxyl. At −1 it was searched as H⁻ on metal, and separately as a hydroxyl beside two electrons that metals trap within 4.2 Å of the H, and a level takes the lower of those in each method unless it says otherwise. That second search mostly began by drawing two metals together as the O between them made way. It had no learned potential, hops or settling, so how fast its form arises is unknown, and charge 0 wasn't started from it. A hop moves an O or H by over 1.5 Å to another site, or changes what an H is bonded to. It keeps any trapped electrons at every minimum and saddle on its way, and in r²SCAN has a barrier back of at least 0.15 eV. Its barrier is r²SCAN's highest saddle over the start, with no zero-point energy or correction for images. Where it has several, those within 0.1 eV of that one were tested too, and some lower ones, as where its prefactor is large. Its rate adds the waiting time over any of them that lengthens the wait by a quarter or more in some method. An untested one may still be the slowest. A rate is along that one way, and counts no time in any minimum but the start. A hop's end may fall further. A single hop may be undone, so these aren't the activation energies of diffusion. Climbing-image nudged elastic bands (NEBs) ran towards the likeliest neighbouring minima. A saddle was sought at each hump, and any that converged was relaxed down both sides, until saddles, or NEBs with no hump, joined the two ends, or a few rounds had run. The lowest hops found are given, with each sort of end in turn. Rates are from harmonic transition-state theory with quantum modes and no thermal expansion, times Skodje and Truhlar's tunnelling factor for a parabolic barrier. A prefactor is one saddle's rate divided by exp(−barrier/kT), so it includes the zero-point energy, which the barrier leaves out. Every method's rate has r²SCAN's prefactor, in which any other mode within 15 cm⁻¹ of zero counts as 15. The modes are the whole cell's, at the lower cutoff. Structures and charges are r²SCAN's. In, Ga and Zn count as bonded to O within 2.65, 2.35 and 2.5 Å, and to H within 2.45, 2.2 and 2.25. A bond to O is broken or made if it passes that by 0.15 Å on both sides. Coordinates are in Å from the O, the vacant site, the H or the middle of two H.", "film's_making": "The film is modelled by 7 cubic, periodic and stoichiometric cells of 153 atoms, with no surface and no hydrogen of their own. A learned potential cooled each from a melt, at 30 K/ps from 1,900 to 700 K, at no pressure. Most compositions were cooled more slowly, but those like this one then tend to crystallise. 3 more of this film's cells were dropped for beginning to crystallise. r²SCAN relaxed the cells to zero pressure, though a cube keeps a shear stress of about 1 GPa, and aged them: it put a vacancy (neutral, and +2) or a proton at each O, or a hydride beside each metal atom, relaxed, undid that and relaxed again, and kept any form that was over 0.04 eV lower with no O–O or metal–metal bond. A wider search can still find lower ones. A sputtered or ALD film isn't made so, and its structure may differ.", "known_errors": "At 34 sites r²SCAN's search was repeated with twice the effort and another seed. Of their 50 lowest barriers, 37 stayed within 0.05 eV. The rest moved by a median of 24%, and three several-fold, mostly as the defect began in another form. At the full cutoff and with opposite finite differences, 12 hops' r²SCAN prefactors moved by 0.08 of a decade (root mean square; 20%), but the harmonic approximation itself wasn't tested. Converged again in cells eight times as large, in r²SCAN at the lower cutoff, 61 barriers moved by 0.10 eV (root mean square; 12% of their mean), and most where the defect rearranges the film widely. Nine more had saddles whose filled level lay over r²SCAN's conduction edge or within 0.3 eV of it, and at least four of those ionised. Even with their electrons kept at the defect, the nine fell by 25% on average (17% in HSE06 at those structures), and two by over 75%. At the same structures, 31 r²SCAN barriers differed in VASP by 0.05 eV (root mean square; 6%). Against the RPA at the same structures, 36 barriers of defects with H were on average 12% lower in r²SCAN, and 7 to 8% in HSE06 and DD-PBE0, while HISS's scattered by 12%. For 24 of bare vacancies, the root mean square difference was 5% in HSE06 and DD-PBE0, 10% in r²SCAN and 14% in HISS. ", "lab_check": "We found no measurement of single hops in a film, or of H⁻'s, so only H⁺'s long-range diffusion was tested. For H⁺ in crystalline In₂O₃, HSE06's diffusivity at 450 °C was 6 times the measured one, within our bar of 30 times, but its activation energy was 44% (0.21 eV) too high, which misses our bar of 25%. In amorphous InGaZnO₄, HSE06's diffusivity (a geometric mean of eight cells) was off from four measured ones by a factor of 12 (from the logarithms' root mean square), within the bar of 30, being about 12 times too low at 100 °C and 19 times too high at 400. Its activation energy was 54% (0.44 eV) over the slope through those four, which misses the bar of 25%, and the other methods' were 46 to 68% over. The search was widened after the first comparison, in which HSE06 had a factor of 14 and 61%. The four are from one study, by way of a later paper's figure, of films rich in H whose ratio we took to be 1:1:1, and don't lie on one line: deuterium's slope up to 200 °C is 0.89 eV, and H's from 300 °C is 1.29. In crystalline ZnO, where we set no bar as measured slopes disagree, HSE06's diffusivity at 300 °C was about 85 times two measured ones, which traps may lower. Models of films' anneals and transistors' drift that were built on like calculations have missed their tests against measurements.", "cell": {"atoms": "In18 Zn54 O81", "side_Å": 12.4, "film's_density_g/cm³": 6.03}, "site": "cell 5, site 138, an O that was chosen at random, apart from its cell's others", "charges": [{"charge": "+1", "start": {"hydrogen_is": "a hydroxyl", "hydrogen": [{"nearest_O_Å": 1.073, "next_O_Å": 1.34, "between_those_O_Å": 2.41, "nearest_O's_metals": "Zn at 1.91 Å (4 O), In at 2.16 Å (5 O), In at 2.17 Å (6 O)", "Bader_charge_e": 0.62}]}, "search": "15 relaxations at neighbouring places, 40 NEBs and 46 saddles", "hops": [{"hop": "the proton moves to another O", "saddles_on_the_way": 1, "at_the_highest": "a rearrangement on the way", "H_moves_Å": [2.53], "film's_change": {"furthest_move": "Zn by 0.79 Å", "move_over_0.5_Å": "1 Zn", "bonds_broken": "1 Zn–O", "bonds_made": "1 Zn–O"}, "saddle": {"its_unstable_mode_moves_most": "O", "hydrogen": [{"nearest_O_Å": 0.995, "next_O_Å": 1.48, "between_those_O_Å": 2.47, "nearest_O's_metals": "In at 2.03 Å (5 O), In at 2.10 Å (5 O)", "Bader_charge_e": 0.64}], "moving_O's_metals": "In at 2.03 Å (5 O), In at 2.10 Å (5 O)", "atoms_within_3.5_Å_of_the_moving_O_xyz": "O 0.00 0.00 0.00; H 0.32 0.04 0.94; In -1.87 0.20 -0.77; In 1.21 0.69 -1.58; O 0.98 0.29 2.25; O -0.69 1.72 -1.92; O 0.37 -2.50 -1.02; Zn 1.30 -1.80 1.97; In -0.15 2.13 2.17; O 2.63 1.71 -0.44; O -2.14 -1.34 -2.13; O 2.78 -0.77 -1.72; O -2.06 1.16 2.45; O -3.33 -0.84 0.47", "imaginary_wavenumber_cm⁻¹": 74}, "end": {"hydrogen_is": "a hydroxyl", "hydrogen": [{"nearest_O_Å": 1.055, "next_O_Å": 1.36, "between_those_O_Å": 2.4, "nearest_O's_metals": "In at 2.11 Å (5 O), Zn at 2.18 Å (4 O), In at 2.21 Å (5 O)", "Bader_charge_e": 0.63}]}, "end_over_the_start_eV": {"r²SCAN": 0.37, "HSE06": 0.4, "DD-PBE0": 0.4, "HISS": 0.48, "HSE06, relaxed": 0.4}, "barrier_eV": {"r²SCAN": 0.53, "HSE06": 0.54, "DD-PBE0": 0.54, "HISS": 0.49, "HSE06, relaxed": 0.54}, "barrier's_range_across_methods": {"eV": 0.05, "percent_of_their_mean": 9}, "zero-point_change_eV": 0.02, "rates": {"100 °C": {"prefactor_THz": 6.3, "log10_of_the_rate_per_second": {"r²SCAN": 5.6, "HSE06": 5.5, "DD-PBE0": 5.6, "HISS": 6.1, "HSE06, relaxed": 5.5}, "range_in_decades": 0.7, "H's_rate_over_D's": 0.8}, "250 °C": {"prefactor_THz": 9.1, "log10_of_the_rate_per_second": {"r²SCAN": 7.8, "HSE06": 7.8, "DD-PBE0": 7.8, "HISS": 8.2, "HSE06, relaxed": 7.7}, "range_in_decades": 0.5, "H's_rate_over_D's": 0.8}, "400 °C": {"prefactor_THz": 11.0, "log10_of_the_rate_per_second": {"r²SCAN": 9.1, "HSE06": 9.0, "DD-PBE0": 9.0, "HISS": 9.4, "HSE06, relaxed": 9.0}, "range_in_decades": 0.4, "H's_rate_over_D's": 0.8}}, "notes": ["In HISS there is little or no barrier back, so the end wouldn't last."]}, {"hop": "the proton moves to another O", "saddles_on_the_way": 1, "H_moves_Å": [2.12], "film's_change": {"furthest_move": "O by 0.66 Å", "move_over_0.5_Å": "2 O", "bonds_broken": "1 In–O", "bonds_made": "1 In–O"}, "saddle": {"its_unstable_mode_moves_most": "H", "hydrogen": [{"nearest_O_Å": 1.227, "next_O_Å": 1.27, "between_those_O_Å": 2.5, "nearest_O's_metals": "Zn at 2.07 Å (4 O), Zn at 2.08 Å (4 O), Zn at 2.10 Å (4 O), Zn at 2.37 Å (4 O)", "Bader_charge_e": 0.61}], "atoms_within_3.5_Å_of_the_moving_H_xyz": "H 0.00 0.00 0.00; O -0.30 -1.08 0.51; O 0.37 1.07 -0.58; Zn 2.00 -0.73 0.98; In -1.25 1.28 -1.84; O 1.25 -1.10 -2.01; Zn 0.33 -2.42 -0.97; O 1.91 1.20 1.45; O -2.70 0.26 -0.57; Zn -2.34 -1.44 0.38; Zn -0.50 -1.35 2.54; O -1.37 2.13 1.55; In 0.60 2.74 0.99; In 1.82 1.31 -2.22; O 1.41 -1.08 2.82; O -1.35 -0.34 -3.11; Zn -2.98 0.94 1.53", "imaginary_wavenumber_cm⁻¹": 1108}, "end": {"hydrogen_is": "a hydroxyl", "hydrogen": [{"nearest_O_Å": 0.973, "next_O_Å": 2.35, "between_those_O_Å": 3.29, "nearest_O's_metals": "Zn at 2.05 Å (4 O), Zn at 2.09 Å (4 O), Zn at 2.20 Å (4 O)", "Bader_charge_e": 0.57}]}, "end_over_the_start_eV": {"r²SCAN": 0.61, "HSE06": 0.57, "DD-PBE0": 0.56, "HISS": 0.48, "HSE06, relaxed": 0.52}, "barrier_eV": {"r²SCAN": 0.98, "HSE06": 1.02, "DD-PBE0": 1.01, "HISS": 1.02, "HSE06, relaxed": 1.01}, "barrier's_range_across_methods": {"eV": 0.04, "percent_of_their_mean": 4}, "zero-point_change_eV": -0.09, "rates": {"100 °C": {"prefactor_THz": 10000.0, "log10_of_the_rate_per_second": {"r²SCAN": 2.8, "HSE06": 2.3, "DD-PBE0": 2.3, "HISS": 2.2, "HSE06, relaxed": 2.3}, "range_in_decades": 0.6, "H's_rate_over_D's": 3.7}, "250 °C": {"prefactor_THz": 4200.0, "log10_of_the_rate_per_second": {"r²SCAN": 6.2, "HSE06": 5.8, "DD-PBE0": 5.9, "HISS": 5.8, "HSE06, relaxed": 5.9}, "range_in_decades": 0.4, "H's_rate_over_D's": 2.3}, "400 °C": {"prefactor_THz": 2900.0, "log10_of_the_rate_per_second": {"r²SCAN": 8.1, "HSE06": 7.9, "DD-PBE0": 7.9, "HISS": 7.8, "HSE06, relaxed": 7.9}, "range_in_decades": 0.3, "H's_rate_over_D's": 1.9}}, "notes": ["Its prefactor is unusually large, as the modes are much softer at the saddle. The harmonic rate may be too high."]}, {"hop": "the proton moves to another O", "saddles_on_the_way": 1, "H_moves_Å": [2.74], "film's_change": {"furthest_move": "O by 0.81 Å", "move_over_0.5_Å": "2 O and 1 Zn", "bonds_broken": "1 In–O", "bonds_made": "1 In–O and 1 Zn–O"}, "saddle": {"its_unstable_mode_moves_most": "H", "hydrogen": [{"nearest_O_Å": 1.17, "next_O_Å": 1.3, "between_those_O_Å": 2.47, "nearest_O's_metals": "Zn at 1.92 Å (4 O), In at 2.18 Å (5 O), In at 2.29 Å (5 O)", "Bader_charge_e": 0.59}], "atoms_within_3.5_Å_of_the_moving_H_xyz": "H 0.00 0.00 0.00; O -0.73 -0.09 -0.91; O 0.90 0.04 0.94; Zn -0.50 1.20 1.70; In 1.26 -0.50 -1.69; Zn -1.87 -1.41 -0.11; O 1.51 1.55 -1.52; O 1.18 -2.39 -0.83; O -1.33 2.49 0.29; Zn 2.83 0.81 0.62; Zn 1.92 -1.28 2.15; In -0.19 2.89 -1.42; O -2.71 -0.77 1.61; In -1.57 0.36 -3.00", "imaginary_wavenumber_cm⁻¹": 909}, "end": {"hydrogen_is": "a hydroxyl", "hydrogen": [{"nearest_O_Å": 0.974, "next_O_Å": 1.95, "between_those_O_Å": 2.85, "nearest_O's_metals": "Zn at 2.05 Å (5 O), Zn at 2.08 Å (4 O), Zn at 2.20 Å (5 O)", "Bader_charge_e": 0.57}]}, "end_over_the_start_eV": {"r²SCAN": 0.59, "HSE06": 0.52, "DD-PBE0": 0.52, "HISS": 0.57, "HSE06, relaxed": 0.53}, "barrier_eV": {"r²SCAN": 1.29, "HSE06": 1.26, "DD-PBE0": 1.27, "HISS": 1.36, "HSE06, relaxed": 1.27}, "barrier's_range_across_methods": {"eV": 0.1, "percent_of_their_mean": 8}, "zero-point_change_eV": -0.12, "rates": {"100 °C": {"prefactor_THz": 3000.0, "log10_of_the_rate_per_second": {"r²SCAN": -1.9, "HSE06": -1.5, "DD-PBE0": -1.6, "HISS": -2.9, "HSE06, relaxed": -1.7}, "range_in_decades": 1.4, "H's_rate_over_D's": 2.9}, "250 °C": {"prefactor_THz": 1200.0, "log10_of_the_rate_per_second": {"r²SCAN": 2.7, "HSE06": 3.0, "DD-PBE0": 2.9, "HISS": 2.0, "HSE06, relaxed": 2.8}, "range_in_decades": 1.0, "H's_rate_over_D's": 2.0}, "400 °C": {"prefactor_THz": 820.0, "log10_of_the_rate_per_second": {"r²SCAN": 5.3, "HSE06": 5.5, "DD-PBE0": 5.4, "HISS": 4.7, "HSE06, relaxed": 5.4}, "range_in_decades": 0.8, "H's_rate_over_D's": 1.8}}}]}, {"charge": "−1", "start": {"hydrogen_is": "H on metal", "hydrogen": [{"nearest_O_Å": 2.385, "its_metals": "Zn at 1.65 Å (4 O), Zn at 1.77 Å (5 O)", "Bader_charge_e": -0.44}]}, "search": "22 relaxations at neighbouring places, 15 NEBs and 19 saddles", "ionising": "It can give electrons to the conduction band, as it becomes a hydroxyl. In r²SCAN the lowest such way found has its top 0.72 eV over the start. That is only an upper bound, and has no rate, since the band lies well over its true edge at this k-point.", "hops": [{"hop": "H moves among the metals", "saddles_on_the_way": 2, "H_moves_Å": [3.29], "film's_change": {"furthest_move": "O by 0.55 Å", "move_over_0.5_Å": "1 O", "bonds_broken": "3 Zn–O"}, "saddle": {"its_unstable_mode_moves_most": "H", "hydrogen": [{"nearest_O_Å": 2.075, "its_metals": "Zn at 1.56 Å (3 O), Zn at 1.94 Å (4 O)", "Bader_charge_e": -0.38}], "atoms_within_3.5_Å_of_the_moving_H_xyz": "H 0.00 0.00 0.00; Zn 1.32 0.83 -0.13; Zn -0.21 -1.50 -1.22; O -1.41 -1.45 0.47; Zn -0.90 -0.55 2.16; O 0.70 -0.25 -2.40; O 0.87 -0.01 2.51; O 0.44 2.46 -1.22; O 3.00 -0.23 -0.45; O 1.52 2.42 1.03; Zn -3.04 -0.55 0.03; O -2.96 1.23 -0.96; In -1.41 2.31 -2.10; O 0.25 -3.40 -0.58", "imaginary_wavenumber_cm⁻¹": 141}, "end": {"hydrogen_is": "H on metal", "hydrogen": [{"nearest_O_Å": 2.319, "its_metals": "Zn at 1.63 Å (3 O), Zn at 1.79 Å (4 O)", "Bader_charge_e": -0.39}]}, "end_over_the_start_eV": {"r²SCAN": 0.21, "HSE06": 0.29, "DD-PBE0": 0.28, "HISS": 0.24, "HSE06, relaxed": 0.27}, "barrier_eV": {"r²SCAN": 0.37, "HSE06": 0.42, "DD-PBE0": 0.41, "HISS": 0.34, "HSE06, relaxed": 0.41}, "barrier's_range_across_methods": {"eV": 0.08, "percent_of_their_mean": 21}, "zero-point_change_eV": 0.02, "rates": {"100 °C": {"prefactor_THz": 0.72, "log10_of_the_rate_per_second": {"HSE06": 6.2, "DD-PBE0": 6.3, "HISS": 7.3, "HSE06, relaxed": 6.3}, "range_in_decades": 1.1, "H's_rate_over_D's": 1.2}, "250 °C": {"prefactor_THz": 0.85, "log10_of_the_rate_per_second": {"HSE06": 7.9, "DD-PBE0": 8.0, "HISS": 8.7, "HSE06, relaxed": 8.0}, "range_in_decades": 0.8, "H's_rate_over_D's": 1.2}, "400 °C": {"prefactor_THz": 0.92, "log10_of_the_rate_per_second": {"HSE06": 8.8, "DD-PBE0": 8.9, "HISS": 9.4, "HSE06, relaxed": 8.9}, "range_in_decades": 0.6, "H's_rate_over_D's": 1.2}}, "notes": ["At the saddle, in r²SCAN, the highest filled level lies over the conduction edge or within 0.3 eV of it, so in a larger cell the band may take its electrons.", "At the end, in r²SCAN, the highest filled level lies over the conduction edge or within 0.3 eV of it, so in a larger cell the band may take its electrons."]}, {"hop": "H moves among the metals", "saddles_on_the_way": 1, "H_moves_Å": [2.21], "film's_change": {"furthest_move": "O by 0.87 Å", "move_over_0.5_Å": "1 O and 1 Zn", "bonds_broken": "2 Zn–O", "bonds_made": "1 In–O and 1 Zn–O"}, "saddle": {"its_unstable_mode_moves_most": "H", "hydrogen": [{"nearest_O_Å": 2.233, "its_metals": "Zn at 1.70 Å (3 O), Zn at 2.15 Å (3 O)", "Bader_charge_e": -0.43}], "atoms_within_3.5_Å_of_the_moving_H_xyz": "H 0.00 0.00 0.00; Zn 0.24 -1.69 -0.08; Zn -0.77 1.91 0.64; O -0.58 1.68 -1.36; Zn -2.08 0.30 -1.17; O -0.54 -1.62 1.76; Zn 2.50 0.15 0.71; O -2.49 0.88 0.74; O 2.19 -1.67 0.00; Zn -2.29 -0.84 1.60; O 1.66 0.65 2.36; O 2.69 0.78 -1.10; O -2.49 -1.72 -0.42; Zn 0.18 -0.39 3.05; In 1.44 2.27 -1.79; O 0.18 -2.77 -1.85; Zn 2.57 -0.97 -2.02", "imaginary_wavenumber_cm⁻¹": 164}, "end": {"hydrogen_is": "H on metal", "hydrogen": [{"nearest_O_Å": 2.533, "its_metals": "Zn at 1.54 Å (2 O)", "Bader_charge_e": -0.37}]}, "end_over_the_start_eV": {"r²SCAN": -0.23, "HSE06": -0.21, "DD-PBE0": -0.22, "HISS": -0.28, "HSE06, relaxed": -0.22}, "barrier_eV": {"r²SCAN": 0.4, "HSE06": 0.41, "DD-PBE0": 0.41, "HISS": 0.47, "HSE06, relaxed": 0.41}, "barrier's_range_across_methods": {"eV": 0.07, "percent_of_their_mean": 16}, "zero-point_change_eV": -0.07, "rates": {"100 °C": {"prefactor_THz": 140.0, "log10_of_the_rate_per_second": {"HSE06": 8.7, "DD-PBE0": 8.6, "HISS": 7.8, "HSE06, relaxed": 8.6}, "range_in_decades": 0.9, "H's_rate_over_D's": 1.5}, "250 °C": {"prefactor_THz": 99.0, "log10_of_the_rate_per_second": {"HSE06": 10.1, "DD-PBE0": 10.1, "HISS": 9.5, "HSE06, relaxed": 10.1}, "range_in_decades": 0.6, "H's_rate_over_D's": 1.3}, "400 °C": {"prefactor_THz": 84.0, "log10_of_the_rate_per_second": {"HSE06": 10.9, "DD-PBE0": 10.9, "HISS": 10.4, "HSE06, relaxed": 10.9}, "range_in_decades": 0.5, "H's_rate_over_D's": 1.2}}, "notes": ["At the saddle, in r²SCAN, the highest filled level lies over the conduction edge or within 0.3 eV of it, so in a larger cell the band may take its electrons."]}], "notes": ["At the start, in r²SCAN, the highest filled level lies over the conduction edge or within 0.3 eV of it, so in a larger cell the band may take its electrons."]}], "note_on_the_runs": "A run of rough relaxations has up to four, with the time of all and the steps of the longest.", "run_times": ["rough r²SCAN relaxations of a search, in our DFT code, 10 runs (154 atoms): 98 to 411 s each on 8 vCPUs (AMD EPYC).", "rough r²SCAN bands, with their saddles and descents, in our DFT code, 55 runs (154 atoms): 102 to 2,363 s each on 8 vCPUs (AMD EPYC, Intel Xeon).", "r²SCAN saddle search and single point, in our DFT code, 6 runs (154 atoms): 244 to 1,122 s each on 8 vCPUs (AMD EPYC).", "single points in HSE06, DD-PBE0, HISS, with the search for lower states, in our DFT code, 10 runs (154 atoms): 33 to 79 s each on one H200.", "HSE06 saddle search and single point, in our DFT code, 5 runs (154 atoms): 21 to 34 s each on one H200.", "r²SCAN relaxation and single point, in our DFT code, 5 runs (154 atoms): 152 to 365 s each on 8 vCPUs (AMD EPYC, Intel Xeon).", "HSE06 relaxation and single point, in our DFT code, 5 runs (154 atoms): 18 to 19 s each on one H200.", "the whole cell's rough r²SCAN force constants, by finite differences, in our DFT code, 7 runs (154 atoms): 133 to 140 s each on one H200."]}